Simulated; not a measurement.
{"property": "core-level binding energies and their shifts (XPS)", "surface": "bare W(110)", "species": "EtSH (ethanethiol), adsorbed whole. Its S is bonded to 2 W of the surface.", "structure_from": "r²SCAN+rVV10 in our DFT code relaxed it, after a search with a learned potential. It's the lowest structure found in which the adsorbate stays whole, but the search also met a lower product of a reaction. In that functional it lies at -2.02 eV from the clean slab and the free adsorbate.", "series": ["Core levels after adsorption of H2S and the thiols, RSH, on bare W(110), changing the group R", "Core levels after adsorption of ethyl compounds, EtX, on bare W(110), changing the head group X", "Core levels after adsorption of EtSH on the close-packed faces of bare metals, changing the metal", "Core levels after adsorption of EtSH on the metals, nitrides and oxides that meet in selective deposition, changing the surface"], "slab": "The slab was cut from the bulk crystal, with 4 atomic layers. The lowest 2 are held at the bulk's places. Here its cell has 64 W, 2 C, S and 6 H in all, on 1.13 nm², which makes 0.88 of the added species per nm².", "definition": "A binding energy is the energy that takes one electron out of that atom's core shell, with the other electrons relaxed and the nuclei held, as in the main line of an X-ray photoelectron spectrum (XPS). It counts from the Fermi level. For a shift from a gas, the clean face's work function is added. A shift is this line less the other, so that a positive one is a higher binding energy. Its initial-state part is the change in the depth of the shell's Kohn–Sham level without a hole, and its final-state part is the rest, which is negative where the hole is better screened. Satellites, multiplets and vibrations are left out.", "method": "Plane-wave PAW DFT in VASP 6.6.1, in r²SCAN, RPBE and PBEsol, all on that one structure, with a cutoff of 450 eV, real-space projectors, Gaussian smearing of 0.15 eV, a Γ-centred 3×3 mesh, and the Coulomb kernel cut off across the vacuum. The PAW files are W_sv_GW, C, S_GW and H. Each energy is the difference of two self-consistent total energies, with and without the hole (ΔSCF). The hole is spherical and has no spin, and the rest of the core is frozen. The runs have no spin. The electron goes to the Fermi level. Our own classical correction, for a charge and its mirror image with the calculated dipole, takes out the repulsion of the hole's periodic images. Charges are Bader's, from critic2, and count the hole's own. They're only a rough guide to a shift, since a hole makes its atom's basin swell, and the border between two atoms of one element moves easily. So a species' gain of Bader electrons overstates what the hole draws from the slab, most of all where its atom is bonded to the surface. A bond here is a distance within about 0.4 Å of the sum of two covalent radii.", "scale": "The calculation gives only differences, so each functional is made to match one measured line of each element, which no shift depends on: S 2p3/2 at 170.2 eV in H2S gas (as given by Jolly, 1980); C 1s at 290.84 eV in CH4 gas (as given by Wang and Chong, 2025); W 4f7/2 at 31.4 eV from the Fermi level in tungsten (as given by the X-Ray Data Booklet).", "known_errors": "Our lab check was on faces of metals, clean and with atoms or small molecules. r²SCAN missed 19 measured shifts of the substrate's own top atoms by 0.07 eV on average, or 20% of their mean size (RPBE by 0.06 eV and PBEsol by 0.06 eV), and by 0.1 at most, and had the right sign in 15 of the 15 of 0.2 eV or more. It missed 34 binding energies by 0.20 eV on average, or 0.05% (RPBE by 0.26 eV and PBEsol by 0.27 eV), and by 0.7 at most. In a change of those from one species or surface to another it missed by 0.29 eV, or 23% of the changes' mean size. That met our own marks. It had no case like this one, with such a species on this sort of substrate, so these values' errors may be larger. On the molecules by which we chose the PAW files, r²SCAN's shifts differed on average from those of all-electron PySCF, whose whole core relaxes, by 0.29 eV for S (6%; 6 molecules; 0.05 eV in the final-state part alone), 0.05 eV for C (1%; 10 molecules; 0.03 eV in the final-state part alone) and 0.07 eV for W (1%; 4 molecules; 0.03 eV in the final-state part alone). In tests on Al, Cu or Ru, a line moved by 0.02 eV on average and 0.07 at most with the holes twice as far apart, at the same coverage (6 holes, in PBEsol); by 0.01 eV on average and 0.02 at most with a finer k-mesh (6 holes, in PBEsol); by 0.04 eV on average and 0.14 at most with a cutoff of 600 eV and exact projectors (6 holes, in r²SCAN). At the top of a tall species the holes' distance moved one by 0.11 eV. No thicker slab of a metal was tested. No shift of a surface species from a free molecule was checked against measurements, and such a one also has the error of the face's vacuum level. The lines are for this coverage, and include the field of the species in the other cells. In three PBEsol tests outside metals, a quarter of the coverage moved a line by 0.14 to 0.37 eV, or 14 to 27% of the species' change to the vacuum level. A line also depends on its structure: bonds 0.02 Å shorter moved one molecule's Hf 4f by 0.22 eV.", "substrate": {"about": "Its own lines are of a hole in a supercell of 64 atoms of the bulk crystal, at the slab's calculated lattice. The scales' crystals have lattices of their own, so even a pure metal's line can differ a little from the one that sets its scale.", "binding_energy_eV": {"W 4f7/2": {"r²SCAN": 31.39, "RPBE": 31.39, "PBEsol": 31.39}}, "clean_face's_work_function_eV": {"r²SCAN": 4.92, "RPBE": 4.68, "PBEsol": 4.92}, "work_function_with_the_species_in_r²SCAN_eV": 3.92}, "lines": [{"line": "S 2p3/2", "atom": "S1", "which_is": "S in EtSH, bonded to H and C, and to 2 W of the surface", "atoms_like_it_with_itself": 1, "bond_lengths_ang": {"H": [1.36], "C": [1.84], "surface W": [2.42, 2.43]}, "height_over_the_clean_face's_outermost_heavy_atom_ang": 2.0, "binding_energy_eV": {"r²SCAN": 164.11, "RPBE": 164.09, "PBEsol": 164.09}, "shifts": [{"from": "free EtSH's S bonded to H and C", "eV": {"r²SCAN": -0.15, "RPBE": -0.39, "PBEsol": -0.21}, "initial-state_part_in_r²SCAN_eV": 3.17, "final-state_part_in_r²SCAN_eV": -3.32}], "in_r²SCAN": {"bader_charge_without_and_with_the_hole_e": [-0.26, -0.41], "species'_gain_of_bader_electrons_with_the_hole": 0.77, "correction_for_the_hole's_images_already_included_eV": 0.0}}, {"line": "C 1s", "atom": "C2", "which_is": "C in EtSH, bonded to 2 H, C and S", "atoms_like_it_with_itself": 1, "bond_lengths_ang": {"H": [1.09, 1.1], "C": [1.51], "S": [1.84]}, "height_over_the_clean_face's_outermost_heavy_atom_ang": 3.3, "binding_energy_eV": {"r²SCAN": 285.09, "RPBE": 285.07, "PBEsol": 285.08}, "shifts": [{"from": "free EtSH's C bonded to 2 H, C and S", "eV": {"r²SCAN": -1.53, "RPBE": -1.72, "PBEsol": -1.59}, "initial-state_part_in_r²SCAN_eV": 1.37, "final-state_part_in_r²SCAN_eV": -2.9}], "in_r²SCAN": {"bader_charge_without_and_with_the_hole_e": [-0.06, -1.09], "species'_gain_of_bader_electrons_with_the_hole": 0.69, "correction_for_the_hole's_images_already_included_eV": -0.04}}, {"line": "C 1s", "atom": "C3", "which_is": "C in EtSH, bonded to 3 H and C", "atoms_like_it_with_itself": 1, "bond_lengths_ang": {"H": [1.09, 1.09, 1.09], "C": [1.51]}, "height_over_the_clean_face's_outermost_heavy_atom_ang": 4.0, "doubt": "The hole draws much of an electron from the slab, although it lies over 4 Å above the surface. That state may be weak in a spectrum, whose main line would then lie higher.", "binding_energy_eV": {"r²SCAN": 285.31, "RPBE": 285.34, "PBEsol": 285.24}, "shifts": [{"from": "free EtSH's C bonded to 3 H and C", "eV": {"r²SCAN": -0.68, "RPBE": -0.83, "PBEsol": -0.76}, "initial-state_part_in_r²SCAN_eV": 1.25, "final-state_part_in_r²SCAN_eV": -1.93}], "in_r²SCAN": {"bader_charge_without_and_with_the_hole_e": [0.03, -1.11], "species'_gain_of_bader_electrons_with_the_hole": 0.48, "correction_for_the_hole's_images_already_included_eV": -0.14}}, {"line": "W 4f7/2", "atom": "W4", "which_is": "surface W bonded to 10 W, and to S of the species", "atoms_like_it_with_itself": 2, "bond_lengths_ang": {"W": "2.70 to 3.19", "species S": [2.43]}, "height_over_the_clean_face's_outermost_heavy_atom_ang": 0.1, "binding_energy_eV": {"r²SCAN": 31.19, "RPBE": 31.2, "PBEsol": 31.21}, "shifts": [{"from": "the substrate's own line", "eV": {"r²SCAN": -0.2, "RPBE": -0.19, "PBEsol": -0.18}, "initial-state_part_in_r²SCAN_eV": -0.07, "final-state_part_in_r²SCAN_eV": -0.13}], "in_r²SCAN": {"bader_charge_without_and_with_the_hole_e": [0.14, -0.45], "correction_for_the_hole's_images_already_included_eV": 0.0}}], "agreement_of_the_functionals": {"shifts_whose_sign_they_agree_on": 4, "shifts_whose_sign_they_disagree_on": 0, "their_mean_span": "0.15 eV, or 23% of the shifts' mean size"}, "clean_face's_top_atoms'_binding_energies_in_r²SCAN_eV": ["W bonded to 10 W, 0.0 Å deep: 31.16", "W bonded to 14 W, 2.2 Å deep: 31.40"], "structure": {"about": "In Å, with z along the outward normal. The atoms with lines are numbered, and the rest of the species and the slab's nearest atoms follow.", "cell_ang": [[10.951, 0.0, 0.0], [-3.65, 10.325, 0.0], [0.0, 0.0, 22.0]], "atoms": ["S1 0.00 0.00 0.00", "C2 0.04 -1.32 1.28", "C3 1.37 -1.37 1.99", "W4 1.41 0.01 -1.98", "H 1.36 -2.17 2.74", "H 2.18 -1.58 1.28", "H 1.59 -0.43 2.50", "H -0.18 -2.24 0.73", "H -0.81 -1.11 1.95", "H -0.01 1.05 0.88", "W -1.40 0.06 -1.98", "W 4.11 0.03 -2.04", "W 0.45 -1.25 -4.19", "W 2.28 -2.56 -2.04", "W 2.30 1.33 -4.21", "W 0.46 2.65 -2.06", "W -0.46 -2.57 -2.07", "W 3.19 -1.25 -4.20", "W 3.20 2.62 -2.05", "W -0.45 1.32 -4.19"]}, "run_times": ["the ground state of a slab in VASP, in PBEsol and then RPBE and then r²SCAN (73 atoms): 11,161 s on 16 vCPUs (AMD EPYC).", "a core hole of a slab in VASP, in PBEsol and then RPBE and then r²SCAN, 4 runs (73 atoms): 4,603 to 6,581 s each on 16 vCPUs (AMD EPYC, Intel Xeon)."]}